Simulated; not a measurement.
{"material": "amorphous Sn₅₈In₄₂ oxide", "family": "amorphous oxide semiconductors", "design": {"base": "In", "second": "Sn", "second_percent": 58, "third": null, "third_percent": 0, "fourth": null, "fourth_percent": 0}, "nominal_atomic_percent": {"In": 15.05, "O": 64.16, "Sn": 20.79}, "method": "One cell of this glass, which learned potentials quenched from the melt and DFT then relaxed. One cell's values scatter about the glass's. Springs kept the hot anions from pairing. So fast a quench leaves more disorder than a real glass has, and the composition may really crystallise or unmix. VASP then calculated the cells in r²SCAN+rVV10 at one k-point, without spin. A cell counts as relaxed if no force is over 0.15 eV/Å. A learned potential proposes how the ions follow a strain or a field, and directions in which it slides are pinned. That can leave one cell's modulus a fifth too high. The moduli are Voigt's averages, an upper bound. Neighbours are counted within 1.32 times the cation's usual distance to its three nearest anions, and their means are over the cations. The mean bond length averages each kind of bond's median. The formation energy is from the elements' crystals and molecules, whose runs had their own cutoff and k-meshes, with no correction. The electrons' responses are plain r²SCAN's. The spectrum is of independent electrons on a finer mesh, with the empty bands raised by HSE06's shift. Tauc's line is fitted where α is 30,000 to 200,000 per cm, and no gap is given where it ends well below the cells' lowest transitions. The index is at 633 nm, from ε∞ in a finite field, with that spectrum's dispersion.", "check_against_measurements": {"summary": "Against measurements on dense films and bulk glasses of oxides and oxynitrides, this method's mean error, and its root-mean-square error in a change, were: density 1% low and 5% (45 cases); Young's modulus 18% low and 21% (29 cases); index 1% high and 3% (34 cases); dielectric constant κ 3% low and 37% (76 cases); Tauc gap 13% low and 23% (31 cases, and 1 with no value). Over amorphous materials of all sorts, they were 1% high and 2% for 50 bond lengths, and 1% high and 13% for 53 coordination numbers. No formation energy or thermal conductivity was compared.", "properties": {"density": {"bar": "met", "least_change_taken_as_resolved": "12%"}, "Young's modulus": {"bar": "missed, with an error in a change of 21% (23% among films), against a bar of 11% and 64% for predicting no change", "least_change_taken_as_resolved": "26%"}, "refractive index": {"bar": "missed, with an error in a change of 4.1% among films, against a bar of 3.5% and 19% for predicting no change", "least_change_taken_as_resolved": "7%"}, "dielectric constant κ": {"bar": "missed, with an error in a change of 37% (45% among films), against a bar of 15% and 90% for predicting no change", "least_change_taken_as_resolved": "57%"}, "mean bond length": {"bar": "missed, with an error in a change of 2.7% among films, against a bar of 2% and 22% for predicting no change", "least_change_taken_as_resolved": "4%"}, "mean coordination number": {"bar": "missed, with an error in a change of 13% (15% among films), against a bar of 10% and 69% for predicting no change", "least_change_taken_as_resolved": "17%"}}}, "atoms_in_the_cell": {"In": 16, "O": 66, "Sn": 21}, "density_g_per_cm3": 6.579, "youngs_modulus_gpa": 93.547, "mean_coordination": 5.703, "mean_bond_length_angstrom": 2.094, "formation_energy_ev_per_atom": -1.73, "bulk_modulus_gpa": 101.232, "shear_modulus_gpa": 34.75, "failures": [], "structure_from_the_learned_potential": {"cubic_cell_side_angstrom": 11.101, "positions_angstrom": {"In": [[3.731, 2.922, 0.824], [1.514, 8.286, 5.395], [3.168, 8.455, 0.68], [8.693, 2.926, 4.46], [4.551, 8.035, 8.54], [8.175, 6.921, 8.324], [6.475, 10.01, 7.292], [6.998, 9.44, 10.775], [6.481, 9.441, 2.976], [8.704, 10.748, 5.083], [0.979, 11.096, 0.813], [2.708, 3.628, 4.11], [3.328, 2.2, 7.285], [4.006, 10.171, 5.328], [4.068, 5.782, 6.11], [9.111, 5.205, 1.902]], "O": [[10.056, 1.123, 1.504], [1.492, 3.011, 7.961], [8.786, 8.562, 1.191], [8.542, 10.446, 7.201], [7.482, 7.465, 10.264], [6.861, 2.428, 5.636], [5.221, 4.461, 0.801], [5.035, 8.227, 1.802], [1.21, 9.043, 7.421], [8.003, 2.412, 8.033], [5.034, 6.399, 9.932], [2.543, 7.887, 9.749], [10.072, 3.652, 3.002], [3.492, 3.874, 5.944], [1.114, 2.519, 4.914], [2.942, 10.492, 0.445], [2.894, 0.584, 8.79], [4.362, 9.714, 7.299], [9.086, 6.218, 3.81], [2.84, 6.233, 0.726], [9.9, 1.416, 5.428], [4.12, 1.155, 5.632], [3.522, 7.65, 5.23], [4.966, 3.017, 8.231], [8.854, 6.648, 6.363], [1.165, 1.976, 0.029], [0.823, 6.522, 6.571], [4.81, 2.667, 3.14], [10.306, 3.735, 8.855], [2.106, 10.077, 4.564], [6.503, 7.983, 7.67], [8.84, 10.103, 10.041], [4.957, 1.513, 0.121], [3.311, 6.43, 7.902], [9.975, 4.058, 5.921], [7.578, 3.18, 1.879], [4.381, 5.297, 3.645], [10.519, 1.067, 8.377], [4.908, 9.244, 10.296], [6.96, 10.735, 1.303], [0.49, 10.078, 10.041], [10.944, 7.757, 4.44], [1.201, 5.589, 9.449], [7.245, 4.51, 4.214], [1.182, 5.338, 3.981], [8.331, 1.782, 10.536], [7.016, 5.996, 1.975], [6.464, 11.027, 9.161], [7.39, 4.901, 8.62], [6.525, 10.664, 5.347], [10.482, 10.36, 3.966], [1.371, 1.124, 2.618], [0.143, 4.364, 0.647], [8.293, 8.995, 3.882], [10.652, 6.731, 1.738], [2.366, 7.664, 2.666], [6.108, 5.475, 6.358], [2.934, 3.776, 10.182], [2.213, 3.737, 2.096], [10.215, 7.554, 9.211], [8.371, 4.976, 11.031], [1.239, 0.69, 6.567], [6.013, 7.651, 4.297], [7.726, 1.099, 3.537], [0.236, 9.22, 1.353], [4.872, 10.696, 3.456]], "Sn": [[8.549, 0.574, 8.812], [3.171, 5.727, 9.907], [1.334, 5.857, 2.002], [6.485, 3.616, 7.209], [6.534, 5.902, 0.03], [11.032, 2.496, 6.8], [1.005, 7.287, 8.428], [10.142, 8.788, 10.819], [0.909, 3.59, 9.871], [4.304, 0.069, 10.134], [7.406, 6.397, 4.97], [1.049, 10.863, 8.313], [5.733, 1.268, 4.377], [10.016, 8.547, 2.852], [10.591, 5.859, 5.178], [6.01, 4.266, 2.66], [0.282, 2.681, 1.826], [8.532, 3.578, 9.642], [4.225, 7.241, 3.333], [8.07, 1.303, 1.455], [0.818, 0.544, 4.501]]}}, "structure_relaxed_by_dft": {"cubic_cell_side_angstrom": 11.077, "positions_angstrom": {"In": [[3.72, 2.913, 0.83], [1.51, 8.282, 5.407], [3.17, 8.438, 0.656], [8.668, 2.925, 4.455], [4.541, 8.015, 8.515], [8.16, 6.91, 8.303], [6.455, 9.999, 7.287], [6.976, 9.412, 10.753], [6.492, 9.404, 2.951], [8.685, 10.726, 5.088], [0.988, 11.065, 0.821], [2.706, 3.599, 4.103], [3.311, 2.192, 7.258], [4.011, 10.129, 5.309], [4.067, 5.776, 6.08], [9.106, 5.193, 1.884]], "O": [[10.033, 1.116, 1.5], [1.482, 3.007, 7.938], [8.753, 8.547, 1.218], [8.53, 10.416, 7.201], [7.478, 7.45, 10.242], [6.823, 2.429, 5.608], [5.209, 4.451, 0.794], [5.041, 8.192, 1.766], [1.177, 9.027, 7.415], [7.984, 2.403, 7.999], [5.023, 6.395, 9.918], [2.525, 7.876, 9.721], [10.053, 3.639, 3.003], [3.5, 3.862, 5.931], [1.106, 2.517, 4.913], [2.947, 10.48, 0.442], [2.886, 0.59, 8.781], [4.341, 9.699, 7.292], [9.084, 6.217, 3.785], [2.834, 6.204, 0.709], [9.86, 1.418, 5.433], [4.086, 1.148, 5.592], [3.52, 7.657, 5.216], [4.962, 2.971, 8.22], [8.853, 6.641, 6.35], [1.158, 1.961, 0.021], [0.832, 6.499, 6.569], [4.783, 2.665, 3.123], [10.279, 3.733, 8.815], [2.107, 10.059, 4.548], [6.494, 7.971, 7.646], [8.826, 10.087, 10.043], [4.969, 1.516, 0.138], [3.314, 6.395, 7.881], [9.945, 4.06, 5.918], [7.557, 3.179, 1.882], [4.368, 5.293, 3.632], [10.496, 1.062, 8.373], [4.894, 9.221, 10.27], [6.946, 10.711, 1.294], [0.493, 10.04, 10.03], [10.937, 7.74, 4.435], [1.19, 5.57, 9.436], [7.238, 4.517, 4.203], [1.187, 5.325, 3.979], [8.318, 1.796, 10.519], [7.0, 6.001, 1.975], [6.448, 11.022, 9.151], [7.351, 4.896, 8.599], [6.508, 10.652, 5.349], [10.46, 10.345, 3.964], [1.382, 1.129, 2.618], [0.106, 4.336, 0.627], [8.279, 8.956, 3.912], [10.643, 6.722, 1.706], [2.362, 7.654, 2.647], [6.105, 5.471, 6.336], [2.932, 3.746, 10.149], [2.198, 3.74, 2.089], [10.186, 7.535, 9.207], [8.345, 4.961, 11.002], [1.235, 0.681, 6.556], [5.998, 7.643, 4.284], [7.706, 1.084, 3.522], [0.237, 9.201, 1.371], [4.872, 10.651, 3.431]], "Sn": [[8.531, 0.575, 8.806], [3.171, 5.694, 9.871], [1.342, 5.846, 2.003], [6.457, 3.61, 7.185], [6.518, 5.896, 0.035], [10.987, 2.495, 6.794], [0.991, 7.27, 8.422], [10.117, 8.763, 10.82], [0.9, 3.576, 9.845], [4.315, 0.081, 10.112], [7.408, 6.406, 4.952], [1.049, 10.844, 8.309], [5.709, 1.258, 4.35], [9.996, 8.523, 2.865], [10.578, 5.845, 5.171], [5.995, 4.268, 2.657], [0.28, 2.672, 1.82], [8.509, 3.579, 9.602], [4.216, 7.239, 3.316], [8.047, 1.303, 1.447], [0.828, 0.543, 4.497]]}}, "run_times": ["melt and quench on the learned potential PET-MAD-S 1.6 (with VASP's single points, to correct its pressure), 2 runs (103 atoms): 3,808 to 4,424 s each on 16 vCPUs (AMD EPYC).", "r²SCAN+rVV10 relaxation in VASP, 6 runs (98 to 103 atoms): 536 to 5,241 s each on 16 vCPUs (AMD EPYC, Intel Xeon).", "r²SCAN response to a field in VASP, 4 runs (98 to 103 atoms): 2,115 to 4,282 s each on 16 vCPUs (AMD EPYC).", "r²SCAN+rVV10 force constants in VASP, 4 runs (98 to 103 atoms): 795 to 1,178 s each on 16 vCPUs (AMD EPYC, Intel Xeon).", "r²SCAN+rVV10 elastic constants in VASP, 6 runs (98 to 103 atoms): 1,400 to 2,869 s each on 16 vCPUs (AMD EPYC, Intel Xeon).", "HSE06 levels in VASP, 4 runs (98 to 103 atoms): 248 to 656 s each on 16 vCPUs (AMD EPYC, Intel Xeon).", "r²SCAN optical spectrum in VASP, 4 runs (98 to 103 atoms): 1,188 to 2,896 s each on 16 vCPUs (AMD EPYC, Intel Xeon).", "melt and quench on the learned potential PET-MAD-S 1.6, 2 runs (98 atoms): 6,487 to 17,999 s each on 4 vCPUs (AMD EPYC).", "melt and quench on the learned potential PET-MAD-S 1.6, 2 runs (103 atoms): 4,149 to 4,386 s each on 16 vCPUs (AMD EPYC, Intel Xeon)."]}